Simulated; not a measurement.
{"fragment": "Ru(cymene)(tmm)", "formula": "RuC14H20", "covered_by": "H*, 16 in the cell, or 10.1 a nm²", "abbreviations": {"tmm": "trimethylenemethane, C4H6", "cymene": "p-cymene, C10H14"}, "face": "Ru(0001)", "about": "Part of a network of reactions for the thermal atomic layer deposition of Ru on itself. The slab was cut from the crystal at rev-vdW-DF2's lattice (a = 2.711, c = 4.276 Å), and is 6.4 Å thick, with its lowest 50% of atoms held. In rev-vdW-DF2's tests of this slab with Cl, CO and an adatom, a finer k-mesh than the energies' moved an energy of adsorption by up to 0.01 eV (0.5%), a wider cell (where the site was the same) by 0.01 eV (0.6%), and more held layers by 0.07 eV (3.3%), where the percentages are of those energies' mean size.", "method": "Plane-wave PAW DFT in our DFT code. rev-vdW-DF2 made the structures and vibrations, from starts that learned potentials proposed, and r²SCAN+rVV10, optB88-vdW and RPBE are single points on those structures. optB88-vdW is close kin to rev-vdW-DF2, so their agreement shows little. RPBE has no dispersion, so it binds large fragments too weakly, to the slab and to each other. A star marks what is adsorbed. Energies are electronic, with no zero-point energy unless they say so. PET-MAD ran with D3 dispersion. The slab is Ru100, with its lowest 50 atoms held, in a cell of 1.59 nm² by 27.5 Å, with a dipole correction. Its k-mesh is 2×2 shifted for structures and 3×3 shifted for energies, which are extrapolated from a Gaussian smearing of 0.2 eV. Each energy had a search for lower electronic states. rev-vdW-DF2's also tested for a magnet, and the other methods have spin only where it found one. In a bond or a structure the slab's atoms are marked (s) and the layer's (l), and z is from the slab's highest atom under the layer alone. Atoms count as bonded within 1.22 times the sum of their covalent radii plus 0.1 Å, and hollows of different stacking aren't told apart. Wavenumbers are with the slab held still, so by the reduced mass the stretch of a bond to one of its atoms is too low, by up to about half where that atom is much the lighter. The layer is held still too, so the stretch of a heavy atom's bond to one of its light atoms can be several times too low. The layer's copies are spectators, and whatever the equation names is added to them. Every structure has that same count, which stay whole on the slab but are arranged anew, and its energy is taken against the layer alone, as its own search arranged it, which needn't be the lowest way. What is added can squeeze the spectators into the rest of a small cell, which can cost more than on a wide face at this coverage. Only a metal atom that is added, bare or in a complex, may bond to spectators, and not if one of its ligands is their like. Any other bond to one counts as another species, and so as another step. Whether such a layer would form, or last at a process's temperature, isn't tested here.", "the_layer_alone_in_rev-vdW-DF2": {"copies_by_their_bonds": {"H to 3 Ru": 16}}, "known_errors": ["Against 9 binding energies of H, O and small molecules on Ru, Rh and Ir, derived from measurements, the mean absolute error was 0.33 eV (29% of the mean size) in rev-vdW-DF2, 0.49 (43%) in r²SCAN+rVV10, 0.33 (29%) in optB88-vdW and 0.29 (25%) in RPBE. In rev-vdW-DF2, all of them were too strong. RPBE's error is mostly that of NH₃ and two alkanes, which it binds too weakly or not at all. In rev-vdW-DF2, 7 differences between them of over 0.2 eV (0.61 on average) were 25% off, and 100% had the right sign. So rev-vdW-DF2 missed our pass mark (0.2 eV and 25%, with differences under 50% off and 85% right in sign). Trends between faces are barely tested. No measured case had a halogen, a precursor or a large ligand, or was on Mo or a compound.", "In all 26 whole reactions that were checked against tabulated enthalpies (of metal halides, carbonyls and RuO₄), all four methods put the way from the gaseous precursor to the film too far uphill, by a mean 1.6 to 1.9 eV a molecule (47% to 57% of the mean size). Their spread doesn't show this error, and how it's shared among the steps is unknown.", "That check is of clean faces. Among spectators only two values were checked, water's binding among O on Ru and CO's barrier to burning among O on Rh (with 0.44 of a layer, against the measured 0.5), and the mean absolute error was 0.18 eV (20% of the mean size) in rev-vdW-DF2, 0.33 (37%) in r²SCAN+rVV10, 0.18 (21%) in optB88-vdW and 0.27 (30%) in RPBE. These are too few for a pass.", "A lower arrangement may exist. A fragment that is no step's reactant has seldom had such a start.", "Of 161 random states and tops on covered faces, a search twice as long from another seed found one lower by over 0.1 eV for 29 (18%), by 1.12 eV at most, and only a higher one for 25. It found one for 1 of the 2 that had none.", "In 14 random cases with no spin in the narrower cells, VASP's r²SCAN+rVV10 gave the saddles' heights over their two ends within 0.008 eV of this program's on average (1.0% of their mean size), and 0.04 eV at worst."], "search": "The learned potential PET-MAD relaxed 56 starts, and then 32 changes to the lowest. The starts brought the free molecule down onto the layer or into a hole in it, or took its poses from the clean face, so a lower form may lie behind a barrier. Another learned potential relaxed the lowest again. DFT relaxed 7 of the proposed structures. The given state is from one that was taken from the path of a step.", "reaction": "Ru(cymene)(tmm)(g) → Ru(cymene)(tmm)*", "its_energy_eV": {"covered": {"rev-vdW-DF2": -1.35, "r²SCAN+rVV10": -1.81, "optB88-vdW": -1.35, "RPBE": 1.5, "range": "3.31 eV, 220% of their mean size (0.46 eV without RPBE)", "signs": "differ, but only by RPBE's"}, "clean": {"rev-vdW-DF2": -1.8, "r²SCAN+rVV10": -2.28, "optB88-vdW": -1.74, "RPBE": 1.04}}, "rise_from_the_clean_face_eV": {"rev-vdW-DF2": 0.45, "r²SCAN+rVV10": 0.48, "optB88-vdW": 0.39, "RPBE": 0.47, "range": "0.09 eV, 20% of their mean size (0.09 eV without RPBE)", "signs": "agree"}, "in_rev-vdW-DF2": {"bonded": "C to 1 Ru (×3); H to 1 Ru", "bonded_on_the_clean_face": "C to 1 Ru (×3); H to 1 Ru", "bonds_to_the_slab_Å": {"C16–Ru(s)": [2.39], "C19–Ru(s)": [2.35], "H23–Ru(s)": [1.91], "C32–Ru(s)": [2.35]}, "own_bonds_Å": {"Ru1–C2": 2.19, "Ru1–C5": 2.03, "C2–C5": 1.44, "Ru1–C6": 2.17, "C5–C6": 1.44, "Ru1–C9": 2.17, "C5–C9": 1.44, "Ru1–C16": 2.29, "C12–C16": 1.52, "Ru1–C17": 2.25, "C16–C17": 1.45, "Ru1–C19": 2.32, "C17–C19": 1.46, "Ru1–C21": 2.18, "C19–C21": 1.46, "C21–C22": 1.51, "C22–H23": 1.15, "C22–C24": 1.53, "C22–C28": 1.53, "Ru1–C32": 2.32, "C21–C32": 1.46, "Ru1–C34": 2.24, "C16–C34": 1.45, "C32–C34": 1.46}, "bader_charge_e": 0.02, "bader_charges_e": {"Ru1": 0.69, "C2": -0.14, "C5": -0.07, "C6": -0.14, "C9": -0.14, "C12": 0.03, "C16": -0.13, "C17": -0.13, "C19": -0.17, "C21": -0.09, "C22": 0.06, "C24": 0.02, "C28": 0.02, "C32": -0.17, "C34": -0.13}, "work_function_eV": {"the_layer_alone": 5.28, "with_it": 4.08}, "wavenumbers_cm-1": "44 46 55 79 81 88 105 123 152 154 163 164 171 202 217 248 256 275 307 346 351 362 374 376 387 401 431 436 453 466 475 576 579 642 736 738 748 756 761 775 794 841 859 864 871 882 889 910 930 934 947 948 975 1001 1010 1015 1021 1034 1062 1063 1107 1139 1149 1208 1229 1277 1286 1315 1333 1333 1343 1350 1359 1361 1393 1396 1413 1419 1429 1433 1436 1446 1447 1453 1455 2334 2913 2934 2938 2977 2983 2999 3001 3026 3028 3028 3030 3037 3073 3074 3097 3099 3113 3114 3121", "to_the_nearest_spectators_Å": ["H14–H(l) 2.38", "H13–H(l) 2.38", "H18–H(l) 2.45"], "structure_Å": "Ru1 0.00 0.00 4.13; C2 0.00 -1.22 5.96; H3 0.92 -1.77 6.14; H4 -0.92 -1.77 6.14; C5 0.00 0.20 6.16; C6 -1.21 0.85 5.72; H7 -2.16 0.34 5.87; H8 -1.25 1.94 5.70; C9 1.21 0.85 5.72; H10 1.25 1.94 5.69; H11 2.17 0.34 5.87; C12 0.00 2.92 2.89; H13 0.89 3.46 2.53; H14 -0.89 3.46 2.53; H15 0.00 2.96 3.99; C16 0.00 1.48 2.38; C17 -1.22 0.70 2.38; H18 -2.17 1.22 2.54; C19 -1.25 -0.75 2.33; H20 -2.19 -1.23 2.58; C21 0.00 -1.49 2.54; C22 0.00 -2.98 2.78; H23 0.00 -3.55 1.78; C24 -1.27 -3.51 3.45; H25 -1.20 -4.60 3.55; H26 -2.17 -3.30 2.84; H27 -1.41 -3.07 4.45; C28 1.27 -3.51 3.45; H29 1.20 -4.60 3.55; H30 1.41 -3.07 4.44; H31 2.17 -3.30 2.84; C32 1.25 -0.75 2.33; H33 2.19 -1.23 2.58; C34 1.22 0.70 2.39; H35 2.17 1.22 2.55; Ru(s) 0.00 1.60 0.00; Ru(s) -1.37 -0.77 -0.01; Ru(s) 0.00 -3.14 -0.09; Ru(s) 1.37 -0.77 -0.02; H(l) -2.70 3.17 1.01; H(l) 2.69 3.17 1.00; H(l) -4.05 0.79 1.02"}, "run_times": ["a search for a fragment's layers with the learned potential PET-MAD (138 atoms): 2,236 s on 16 vCPUs (AMD EPYC).", "anneals by molecular dynamics, and relaxations with a learned potential, and not DFT (116 atoms): 110 s on one shared H100.", "relaxations with a learned potential, and not DFT, 2 runs (116 to 151 atoms): 1 to 2 s each on one shared H100.", "rev-vdW-DF2 relaxation of a slab in our DFT code, 12 runs (116 to 151 atoms): 65 to 3,528 s each on 16 vCPUs (AMD EPYC, Intel Xeon).", "rev-vdW-DF2 single point on a slab in our DFT code, with a search for lower electronic states, 4 runs (116 to 151 atoms): 39 to 1,078 s each on 16 vCPUs (AMD EPYC).", "a search for a fragment's poses with the learned potential PET-MAD (135 atoms): 1,266 s on 16 vCPUs (AMD EPYC).", "a search for a fragment's poses among spectators with the learned potential PET-MAD (151 atoms): 578 s on 16 vCPUs (AMD EPYC).", "r²SCAN+rVV10 single point on a slab in our DFT code, with a search for lower electronic states, 2 runs (116 to 151 atoms): 326 to 950 s each on 16 vCPUs (AMD EPYC, Intel Xeon).", "optB88-vdW single point on a slab in our DFT code, with a search for lower electronic states, 2 runs (116 to 151 atoms): 128 s each on 16 vCPUs (AMD EPYC).", "RPBE single point on a slab in our DFT code, with a search for lower electronic states, 2 runs (116 to 151 atoms): 71 to 125 s each on 16 vCPUs (AMD EPYC).", "rev-vdW-DF2 force constants of an adsorbate by finite differences in our DFT code, 6 runs (151 atoms): 1,742 to 5,575 s each on 16 vCPUs (AMD EPYC, Intel Xeon)."]}